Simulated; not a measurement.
{"formula": "FeF2", "space_group": "P4_2/mnm", "property": "relaxed structure and ground state", "method": {"name": "PBE", "program": "dft", "in_general": "The crystal is relaxed with density functional theory in a plane-wave PAW code, using PBE, a GGA functional, with spin. DFT starts from a learned potential's guess (PET-MAD or PET-OMat) where that lies near the starting structure, and from the starting structure too where the guess goes far. A few collinear magnetic orders are tried wherever a moment survives, and the relaxation keeps the starting symmetry unless such an order lowers it. All this is at 0 K, for perfectly ordered crystals, without zero-point energy, spin–orbit coupling, a Hubbard U or long-range dispersion forces."}, "structure": {"cell": {"a": 4.728, "c": 3.355}, "sites": [["Fe", "2a", 0, 0, 0], ["F", "4f", 0.2983, 0.2983, 0]], "relaxed_in": "PBE", "starting_structure": "a measured one from the Crystallography Open Database", "before_relaxation": {"space_group": "P4_2/mnm", "cell": {"a": 4.695, "c": 3.31}, "sites": [["Fe", "2a", 0, 0, 0], ["F", "4f", 0.301, 0.301, 0]]}}, "values": {"volume_Å3_per_atom": 12.5, "density_g_per_cm3": 4.16, "formation_energy_eV_per_atom": -1.904, "band_gap_eV": 0.42, "least_direct_gap_eV": 0.42, "magnetic_order": "antiferromagnetic", "net_spin_moment_μB_per_formula_unit": 0.0, "largest_atomic_spin_moment_μB": 3.31}, "measured": ["Measured at an unlisted temperature: a = 4.695 Å and c = 3.310 Å (Baur and Khan, Acta Crystallographica B, 1971; COD 9007536). The relaxed volume is 2.8% larger. In the measured cell, the relaxed fractional coordinates put every atom within 0.02 Å of its measured place."], "notes_on_the_results": {"notes": ["Relaxed FeF₂: space group P4_2/mnm, 6 atoms in the primitive cell, 12.50 Å³ per atom, 4.16 g/cm³", "Neighbours: Fe has 6 F (2 at 1.99 and 4 at 2.15 Å) [FeF₆ octahedron, angles 78 to 102°]. F has 3 Fe (1 at 1.99 and 2 at 2.15 Å). The shortest Fe–Fe distance is 3.35 Å.", "Formation energy: −1.904 eV per atom, from ferromagnetic bcc Fe (space group Im-3m) and F₂ molecules.", "Magnetism: antiferromagnetic, with no net moment. Spins are parallel out to 3.35 Å, and opposed in all of the Fe–Fe pairs at 3.74 Å and in none at 4.73 Å. The spins form alternating (100) layers, 2.4 Å apart. The moments within atomic spheres, whose radii are about 0.4 of each atom's shortest bond and so grow with it, are Fe ±3.31 μB.", "This is the lowest state found from nine collinear starts. On the structure relaxed from parallel spins, rougher runs with fewer k-points give the states these energies in meV per Fe, by the share of Fe–Fe pairs that are opposed: this order (none at 3.38 Å, all at 3.75 Å and none at 4.73 Å), −47; none at 3.38 Å, half at 3.75 Å and half at 4.73 Å, −25; none at 3.38 Å, half at 3.75 Å and all at 4.73 Å, −24; half at 3.38 Å, half at 3.75 Å and half at 4.73 Å, −24; all at 3.38 Å, half at 3.75 Å and none at 4.73 Å, −23; parallel, 0. With each relaxed and with the full k-points, this state lies 49 meV per Fe below parallel spins. The list leaves out further states, from −22 up.", "Band gap (PBE): 0.42 eV, direct, at A."]}, "run_times": {"this_calculation": ["PBE single point, 16 runs: from 1 s (6 atoms, 144 k-points, light settings) to 38 s (24 atoms, 54 k-points, spin-polarised, light settings) on 4 vCPUs, summing to 2.1 min.", "PBE relaxation, 2 runs (6 atoms, 216 k-points, spin-polarised): 20 s (5 steps) and 24 s (6 steps) on 4 vCPUs.", "PBE single point with band energies, 2 runs (6 atoms, 504 k-points, spin-polarised): 14 s (bands at 18 k-points) and 32 s (bands at 264 k-points) on 4 vCPUs.", "Together these used 15 vCPU-minutes."]}}